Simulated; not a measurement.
{"series": "on θ-TaN(0001), with a full layer of NH in the places of the next N: first a precursor of Ta binds at N–H and loses NMe₂ as HNMe₂; and in this step NH₃ replaces the grafted group's NMe₂ with NH₂, releasing HNMe₂", "what_changes": "the rest of the precursor", "about": "These values are gathered from the members' own records, and the series may have further members that aren't given here. A pair of members is compared in the methods that have both. The methods disagree on it if two put it in opposite orders, each by more than any stated margin, and it's otherwise too close to tell if one is within that margin. Signs are counted likewise. A percentage is null where the mean size is within the margin. Agreement between methods doesn't show that they're right.", "quantities": [{"quantity": "the adsorption energy, in eV", "methods_and_checks": ["Plane-wave PAW DFT on slabs in the DFT code, with no zero-point terms. A learned potential proposed the structures, r²SCAN+rVV10 converged them, and any other method is a single point on those. This sort of step missed our check against measurements. Against 4 measured apparent activation energies, of silanes with silica's OH and of water with Al–CH₃, with zero-point terms added, r²SCAN+rVV10 was off by 0.27 eV on average (31% of their mean size), and too low in 2. On the same structures the error was 0.26 eV (30%) in HSE06-D3(BJ), 0.28 eV (33%) in rev-vdW-DF2, 0.48 eV (56%) in RPBE. Of 5 differences over 0.3 eV between those cases, r²SCAN+rVV10 had the right sign in 3, and was off by 0.45 eV (55%) on average. One reference was measured in supercritical CO₂, and one is our slope through two measured rates. No barrier of a metal precursor, or on a nitride, was checked. As a rough test of energies, one molecule's ligand exchanges in r²SCAN+rVV10 released this share of a whole cycle's measured heat, which includes the film's condensation: 72% for Al₂O₃. RPBE has no dispersion term, so can put a state that dispersion binds, as it does a large adsorbed molecule, far too high. The methods' agreement is therefore also counted without it."], "members": [{"member": "Ta(NMe₂)₅", "note": "Its own record lists a doubt.", "r²SCAN+rVV10": -0.27, "rev-vdW-DF2": -0.22, "RPBE": 0.15}, {"member": "Ta(NtBu)(NMe₂)₃", "note": "Its own record lists a doubt. The program warned of one of its states in rev-vdW-DF2.", "r²SCAN+rVV10": -0.36, "rev-vdW-DF2": -0.27, "RPBE": 0.13}], "agreement": {"margin": 0.03, "all methods but RPBE": {"on_each_member's_sign": {"agree": 2, "disagree": 0}, "on_each_pair's_order": {"agree": 1, "disagree": 0}}, "all methods": {"on_each_member's_sign": {"agree": 0, "disagree": 2}, "on_each_pair's_order": {"agree": 0, "disagree": 0, "too_close_to_tell": 1}}, "rev-vdW-DF2 against r²SCAN+rVV10": {"on_each_member's_sign": {"agree": 2, "disagree": 0}, "on_each_pair's_order": {"agree": 1, "disagree": 0}, "mean_difference": 0.07, "mean_absolute_difference_as_percent_of_the_mean_size": 22.2, "mean_absolute_difference_in_changes_between_members_as_percent_of_their_mean_size": 44.4}, "RPBE against r²SCAN+rVV10": {"on_each_member's_sign": {"agree": 0, "disagree": 2}, "on_each_pair's_order": {"agree": 0, "disagree": 0, "too_close_to_tell": 1}, "mean_difference": 0.455, "mean_absolute_difference_as_percent_of_the_mean_size": 144.4, "mean_absolute_difference_in_changes_between_members_as_percent_of_their_mean_size": 77.8}}}, {"quantity": "the reaction energy, in eV", "methods_and_checks": ["Plane-wave PAW DFT on slabs in the DFT code, with no zero-point terms. A learned potential proposed the structures, r²SCAN+rVV10 converged them, and any other method is a single point on those. This sort of step missed our check against measurements. Against 4 measured apparent activation energies, of silanes with silica's OH and of water with Al–CH₃, with zero-point terms added, r²SCAN+rVV10 was off by 0.27 eV on average (31% of their mean size), and too low in 2. On the same structures the error was 0.26 eV (30%) in HSE06-D3(BJ), 0.28 eV (33%) in rev-vdW-DF2, 0.48 eV (56%) in RPBE. Of 5 differences over 0.3 eV between those cases, r²SCAN+rVV10 had the right sign in 3, and was off by 0.45 eV (55%) on average. One reference was measured in supercritical CO₂, and one is our slope through two measured rates. No barrier of a metal precursor, or on a nitride, was checked. As a rough test of energies, one molecule's ligand exchanges in r²SCAN+rVV10 released this share of a whole cycle's measured heat, which includes the film's condensation: 72% for Al₂O₃. RPBE has no dispersion term, so can put a state that dispersion binds, as it does a large adsorbed molecule, far too high. The methods' agreement is therefore also counted without it."], "members": [{"member": "Ta(NMe₂)₅", "note": "Its own record lists a doubt.", "r²SCAN+rVV10": -0.18, "rev-vdW-DF2": -0.17, "RPBE": -0.77}, {"member": "Ta(NtBu)(NMe₂)₃", "note": "Its own record lists a doubt. The program warned of one of its states in rev-vdW-DF2.", "r²SCAN+rVV10": 0.05, "rev-vdW-DF2": 0.08, "RPBE": -0.51}], "agreement": {"margin": 0.03, "all methods but RPBE": {"on_each_member's_sign": {"agree": 2, "disagree": 0}, "on_each_pair's_order": {"agree": 1, "disagree": 0}}, "all methods": {"on_each_member's_sign": {"agree": 1, "disagree": 1}, "on_each_pair's_order": {"agree": 1, "disagree": 0}}, "rev-vdW-DF2 against r²SCAN+rVV10": {"on_each_member's_sign": {"agree": 2, "disagree": 0}, "on_each_pair's_order": {"agree": 1, "disagree": 0}, "mean_difference": 0.02, "mean_absolute_difference_as_percent_of_the_mean_size": 17.4, "mean_absolute_difference_in_changes_between_members_as_percent_of_their_mean_size": 8.7}, "RPBE against r²SCAN+rVV10": {"on_each_member's_sign": {"agree": 1, "disagree": 1}, "on_each_pair's_order": {"agree": 1, "disagree": 0}, "mean_difference": -0.575, "mean_absolute_difference_as_percent_of_the_mean_size": 500.0, "mean_absolute_difference_in_changes_between_members_as_percent_of_their_mean_size": 13.0}}}]}